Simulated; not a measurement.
{"material": "amorphous SiO₂/largely crystalline HfO₂ with an oxide layer of 50% Ho and 50% Lu", "family": "dipole layers between amorphous silica and largely crystalline hafnia", "design": {"dopant": "Lu", "codopant": "Ho", "share": 50}, "added_cations_1e14_per_cm2": {"Ho": 3.63, "Lu": 3.63}, "method": "Learned potentials made this structure. NEP89 quenched the two films, and PET-MAD relaxed them, and then, with every mass set to 25 u, melted the middle of the stack at 5000 K, held it at 3200 K for 4.5 ps, cooled it to 1400 K in 9 ps and then to 100 K, and relaxed it. r²SCAN in our DFT code at 500 eV (PAW, Γ point, dipole correction) then relaxed it for up to 12 steps, towards 0.12 eV/Å. Atoms tagged 0 stayed where the potentials put them, and those tagged 2 moved as one body. The undoped stacks' and crystalline oxides' values were calculated beforehand in our DFT code, with the same PAW files. A threshold shift is the vacuum step of a blank, which is the same stack with a layer of HfO₂, less this stack's. The learned potential is poor for open 4f shells, so it melted Y in place of Ho, and only the DFT relaxation tells the two apart. There Ho is trivalent, with its 4f electrons held in the core, so their levels are left out of the gap.", "check_against_measurements": "This method missed its check: for six elements, differences between mean shifts were 0.32 V off, where 0.25 was allowed and predicting no change gives 0.44. That supports a large change's direction, and not its size. The other quantities are unchecked. No measured shift was compared for Ho. No measured shift was compared for Lu.", "limits": "There is no silicon channel, gate metal or fixed charge, and the layer was put at the interface by hand. The potentials have no explicit long-range electrostatics. PET-MAD's energies favour large dipoles more than r²SCAN's do, so it probably exaggerates differences between layers. The slab's free faces can set its gap. The melt's height is fixed by an assumed volume for each oxide, which the added thickness mostly repeats.", "note": "This is one small glass. Its step scatters from glass to glass by 0.6 to 1.2 V, depending on the layer, so only the mean of many is a prediction. A state's shares are as our DFT code divides it among the atoms, and another division would give other shares.", "caution": "Some of these results are doubtful; see the notes after them.", "zero_of_the_shifts": "The blank only adds HfO₂ to HfO₂, which should shift nothing, yet its vacuum step lies 0.26 ± 0.05 V from that of the stack with no layer, for an unknown cause. So the zero of these shifts is unsure by about that much, and those from the blank were mostly more negative than the measured ones. This layer's mean shift is negative from the blank and positive from the stack with no layer, so the calculation doesn't show which way it moves a threshold.", "threshold_shift_of_all_cells_V": {"mean": -0.219, "standard_error": 0.072, "cells": 128, "mean_from_the_stack_with_no_layer": 0.046}, "r2SCAN": {"vacuum_step_hafnia_less_silica_eV": -1.806, "slab_gap_eV": 4.283, "highest_filled_state_shares": {"O": 0.96, "Si": 0.0, "Hf": 0.04, "Ho": 0.0, "Lu": 0.0}, "lowest_empty_state_shares": {"O": 0.38, "Si": 0.0, "Hf": 0.62, "Ho": 0.0, "Lu": 0.0}, "threshold_shift_V": -0.117, "largest_force_left_eV_per_angstrom": 0.139, "dopants": {"Ho": {"effective_coordination_number": 5.51, "oxygen_bond_angstrom": 2.277, "share_of_its_oxygens_on_Si": 0.37, "share_of_its_oxygens_on_Hf": 0.68}, "Lu": {"effective_coordination_number": 4.62, "oxygen_bond_angstrom": 2.192, "share_of_its_oxygens_on_Si": 0.71, "share_of_its_oxygens_on_Hf": 0.41}}, "Si_O_Si_bridges": 39, "oxygens_on_one_Si": 18, "O_O_bonds": 0}, "structure_from_the_learned_potentials": {"cell_angstrom": [10.5, 10.5, 29.0], "elements": "O O O O O Si O Si O O O O Si O Si O Si O Si O O O O Si O Si Si Si O Si O O O Si O Si Si O Si Si O O Si O O Si O Si O O O O O O O Si Si O O O O Si O O O O O O Si O O Si O O O O Hf O Hf Hf Hf Hf O O O O O O O Hf O O O O O O Hf O Hf Hf O O O O O O Hf O O O O Hf O Hf O O O Hf O Hf O O O O Hf O O O O O Hf Hf Hf O O Hf Hf O O Hf O Hf Hf Hf O Ho O Ho O O Lu O Lu O O O Lu Ho Ho Lu O O O O", "tags": "11101000101010011001111111101001000111111101001000110011101000000100001011211122222121222121112122121111212211212121222222112212221211111211211211111111111111111111", "positions_angstrom": [[4.709, 1.318, 10.493], [2.282, 7.688, 9.778], [8.716, 6.051, 12.572], [7.817, 4.798, 7.93], [3.64, 4.13, 12.273], [1.522, 1.25, 6.18], [5.402, 3.393, 7.673], [4.64, 0.647, 6.311], [3.587, 1.772, 13.813], [2.52, 8.545, 5.36], [4.166, 4.507, 9.74], [1.077, 5.396, 6.66], [4.711, 0.107, 9.379], [9.558, 6.74, 7.891], [8.636, 4.002, 6.774], [7.351, 1.583, 10.319], [1.681, 7.758, 11.292], [3.071, 0.876, 6.065], [10.462, 2.067, 8.533], [5.332, 6.084, 11.553], [6.724, 5.2, 17.354], [7.623, 6.848, 9.58], [2.911, 7.739, 12.342], [9.89, 5.498, 11.597], [1.45, 10.154, 14.183], [3.801, 1.779, 15.476], [2.77, 3.087, 13.146], [1.106, 8.886, 6.077], [0.59, 6.587, 11.566], [4.436, 5.568, 5.678], [0.708, 10.421, 5.617], [0.579, 2.813, 9.836], [4.964, 9.688, 5.677], [10.241, 6.297, 6.472], [1.336, 2.779, 5.574], [8.689, 0.718, 10.462], [4.836, 4.591, 11.224], [9.456, 0.891, 9.052], [6.067, 1.812, 11.301], [8.927, 2.253, 15.171], [2.185, 3.861, 14.386], [9.455, 5.138, 10.078], [2.011, 4.146, 6.206], [3.126, 10.124, 9.393], [1.316, 8.785, 7.703], [4.153, 4.334, 8.158], [1.744, 2.22, 12.17], [5.995, 3.208, 6.149], [0.04, 7.7, 5.694], [4.352, 5.691, 7.299], [6.947, 7.854, 13.202], [1.046, 9.241, 11.596], [7.597, 3.036, 6.043], [9.241, 5.176, 5.805], [5.958, 3.431, 11.452], [0.357, 2.675, 11.427], [7.751, 6.518, 13.848], [9.753, 3.099, 7.515], [4.354, 3.258, 15.922], [5.626, 4.54, 5.284], [3.855, 8.33, 7.598], [4.02, 8.399, 5.969], [4.667, 7.1, 5.232], [5.421, 1.825, 5.545], [1.115, 1.322, 7.724], [8.496, 9.762, 11.146], [2.792, 3.655, 7.559], [5.012, 0.698, 7.895], [2.661, 8.774, 8.621], [3.067, 4.83, 5.164], [6.251, 0.915, 12.598], [8.626, 5.834, 8.86], [1.5, 3.764, 17.404], [7.378, 1.959, 14.891], [2.218, 2.061, 23.834], [5.627, 9.419, 9.929], [2.83, 4.966, 15.999], [3.878, 0.574, 18.273], [7.467, 8.459, 23.407], [2.216, 5.873, 22.312], [0.467, 8.46, 23.41], [0.468, 3.209, 23.41], [7.468, 6.986, 22.019], [9.049, 0.502, 20.147], [0.466, 9.711, 21.825], [4.627, 9.207, 13.65], [0.468, 1.738, 22.02], [5.718, 7.314, 23.834], [0.468, 4.46, 21.827], [3.713, 9.584, 19.654], [9.215, 9.753, 23.781], [3.789, 5.627, 17.767], [2.125, 5.857, 20.175], [9.26, 5.9, 20.258], [9.216, 2.061, 23.833], [8.814, 3.774, 18.495], [3.968, 8.459, 23.411], [7.466, 1.736, 22.019], [5.81, 10.494, 17.597], [5.716, 5.872, 22.311], [7.358, 7.42, 18.718], [4.121, 6.335, 15.273], [3.483, 3.125, 19.375], [5.749, 5.549, 20.102], [2.217, 7.312, 23.836], [10.052, 6.442, 17.886], [5.716, 0.623, 22.309], [9.217, 7.312, 23.835], [2.375, 1.412, 16.247], [1.86, 8.525, 19.543], [3.965, 4.459, 21.828], [0.435, 10.1, 19.515], [7.466, 9.71, 21.824], [0.425, 6.906, 19.643], [3.965, 9.709, 21.826], [4.639, 8.624, 18.186], [2.214, 9.754, 23.784], [2.216, 0.624, 22.31], [0.467, 6.987, 22.02], [9.217, 0.624, 22.308], [5.717, 2.063, 23.834], [5.716, 4.504, 23.786], [0.401, 1.47, 18.624], [1.071, 5.8, 15.822], [7.467, 3.208, 23.41], [3.967, 1.737, 22.021], [8.979, 3.858, 15.525], [3.967, 6.985, 22.023], [7.465, 4.46, 21.826], [2.214, 4.504, 23.787], [8.632, 1.764, 18.462], [9.217, 5.873, 22.311], [7.68, 9.125, 19.823], [0.284, 9.592, 17.437], [5.816, 10.158, 19.894], [10.321, 4.739, 16.848], [3.84, 4.97, 19.629], [9.216, 4.502, 23.783], [2.216, 0.537, 20.135], [0.487, 0.288, 15.826], [5.717, 9.754, 23.783], [2.324, 1.976, 18.349], [7.585, 5.404, 19.187], [3.967, 3.208, 23.411], [9.418, 9.652, 15.038], [5.444, 7.048, 16.994], [9.759, 1.44, 11.574], [10.03, 10.077, 12.967], [9.417, 1.55, 16.598], [6.576, 5.441, 14.232], [6.901, 8.129, 10.914], [10.409, 4.046, 12.138], [4.691, 7.074, 13.371], [6.507, 9.012, 16.211], [9.656, 8.496, 19.792], [6.747, 1.816, 17.833], [6.325, 10.193, 14.313], [8.86, 8.342, 16.737], [2.98, 10.081, 12.676], [6.536, 3.871, 15.7], [4.96, 0.681, 15.77], [8.551, 6.869, 15.194], [10.085, 1.596, 14.258], [7.897, 10.054, 18.093]]}, "structure_after_r2SCAN": {"cell_angstrom": [10.5, 10.5, 29.0], "elements": "O O O O O Si O Si O O O O Si O Si O Si O Si O O O O Si O Si Si Si O Si O O O Si O Si Si O Si Si O O Si O O Si O Si O O O O O O O Si Si O O O O Si O O O O O O Si O O Si O O O O Hf O Hf Hf Hf Hf O O O O O O O Hf O O O O O O Hf O Hf Hf O O O O O O Hf O O O O Hf O Hf O O O Hf O Hf O O O O Hf O O O O O Hf Hf Hf O O Hf Hf O O Hf O Hf Hf Hf O Ho O Ho O O Lu O Lu O O O Lu Ho Ho Lu O O O O", "tags": "11101000101010011001111111101001000111111101001000110011101000000100001011211122222121222121112122121111212211212121222222112212221211111211211211111111111111111111", "positions_angstrom": [[4.699, 1.382, 10.451], [2.295, 7.694, 9.785], [8.746, 6.113, 12.577], [7.817, 4.798, 7.93], [3.679, 4.192, 12.205], [1.522, 1.25, 6.18], [5.402, 3.393, 7.673], [4.64, 0.647, 6.311], [3.513, 1.892, 13.716], [2.52, 8.545, 5.36], [4.163, 4.582, 9.722], [1.077, 5.396, 6.66], [4.687, 0.136, 9.378], [9.558, 6.74, 7.891], [8.636, 4.002, 6.774], [7.338, 1.626, 10.163], [1.684, 7.776, 11.293], [3.071, 0.876, 6.065], [10.462, 2.067, 8.533], [5.369, 6.171, 11.518], [6.523, 5.504, 17.308], [7.626, 6.868, 9.557], [2.914, 7.823, 12.345], [9.897, 5.526, 11.594], [1.312, 10.268, 14.11], [3.649, 1.955, 15.368], [2.721, 3.198, 13.027], [1.106, 8.886, 6.077], [0.634, 6.567, 11.566], [4.436, 5.568, 5.678], [0.708, 10.421, 5.617], [0.538, 2.852, 9.82], [4.964, 9.688, 5.677], [10.241, 6.297, 6.472], [1.336, 2.779, 5.574], [8.649, 0.733, 10.379], [4.872, 4.674, 11.177], [9.472, 0.866, 9.007], [6.087, 1.9, 11.182], [8.806, 2.476, 14.996], [2.117, 4.027, 14.225], [9.452, 5.164, 10.083], [2.011, 4.146, 6.206], [3.111, 10.134, 9.395], [1.316, 8.785, 7.703], [4.153, 4.334, 8.158], [1.71, 2.282, 12.086], [5.995, 3.208, 6.149], [0.04, 7.7, 5.694], [4.352, 5.691, 7.299], [7.055, 7.956, 13.225], [1.005, 9.242, 11.587], [7.597, 3.036, 6.043], [9.241, 5.176, 5.805], [6.006, 3.519, 11.34], [0.291, 2.702, 11.402], [7.8, 6.59, 13.859], [9.753, 3.099, 7.515], [4.179, 3.429, 15.867], [5.626, 4.54, 5.284], [3.855, 8.33, 7.598], [4.02, 8.399, 5.969], [4.667, 7.1, 5.232], [5.421, 1.825, 5.545], [1.115, 1.322, 7.724], [8.464, 9.785, 11.077], [2.792, 3.655, 7.559], [5.012, 0.698, 7.895], [2.661, 8.774, 8.621], [3.067, 4.83, 5.164], [6.349, 1.03, 12.477], [8.626, 5.834, 8.86], [1.251, 4.205, 17.055], [7.255, 2.165, 14.742], [1.991, 2.513, 23.653], [5.608, 9.458, 9.936], [2.737, 5.205, 15.803], [3.689, 1.003, 18.109], [7.241, 8.911, 23.226], [1.99, 6.325, 22.13], [0.241, 8.912, 23.228], [0.241, 3.661, 23.228], [7.241, 7.438, 21.838], [8.839, 0.895, 19.986], [0.24, 10.163, 21.644], [4.665, 9.368, 13.501], [0.242, 2.19, 21.838], [5.492, 7.766, 23.652], [0.241, 4.912, 21.645], [3.49, 10.021, 19.474], [8.989, 10.205, 23.599], [3.569, 5.962, 17.607], [1.91, 6.286, 20.004], [9.063, 6.321, 20.062], [8.99, 2.513, 23.652], [8.383, 4.003, 18.602], [3.742, 8.911, 23.229], [7.24, 2.188, 21.838], [5.627, 10.795, 17.452], [5.49, 6.324, 22.13], [7.168, 7.766, 18.586], [4.122, 6.535, 15.181], [3.184, 3.533, 19.201], [5.476, 5.997, 19.956], [1.99, 7.764, 23.654], [10.001, 6.876, 17.631], [5.49, 1.075, 22.127], [8.991, 7.764, 23.653], [2.178, 1.644, 16.076], [1.654, 8.943, 19.389], [3.739, 4.911, 21.647], [0.231, 10.501, 19.373], [7.24, 10.162, 21.642], [0.227, 7.312, 19.44], [3.739, 10.161, 21.645], [4.409, 9.004, 18.023], [1.988, 10.206, 23.602], [1.99, 1.076, 22.128], [0.241, 7.439, 21.839], [8.991, 1.076, 22.127], [5.49, 2.515, 23.653], [5.49, 4.956, 23.604], [0.189, 1.856, 18.439], [1.116, 6.247, 15.354], [7.24, 3.66, 23.228], [3.741, 2.189, 21.839], [8.875, 4.073, 15.361], [3.74, 7.437, 21.842], [7.238, 4.912, 21.645], [1.988, 4.956, 23.605], [8.441, 2.084, 18.282], [8.991, 6.325, 22.129], [7.47, 9.466, 19.686], [0.025, 9.905, 17.329], [5.609, 10.547, 19.71], [10.186, 5.422, 16.268], [3.591, 5.36, 19.474], [8.99, 4.954, 23.601], [2.001, 0.968, 19.958], [0.312, 0.518, 15.683], [5.491, 10.206, 23.601], [2.08, 2.404, 18.112], [7.347, 5.689, 19.149], [3.741, 3.66, 23.229], [9.198, 9.837, 14.906], [5.268, 7.336, 16.957], [9.697, 1.461, 11.512], [9.947, 10.128, 12.874], [9.239, 1.776, 16.432], [6.576, 5.606, 14.26], [6.868, 8.133, 10.891], [10.341, 4.055, 12.142], [4.767, 7.222, 13.328], [6.398, 9.199, 16.127], [9.442, 8.889, 19.638], [6.549, 2.174, 17.502], [6.336, 10.399, 14.227], [8.649, 8.654, 16.676], [2.887, 10.132, 12.663], [6.401, 3.978, 15.813], [4.806, 0.847, 15.626], [8.718, 6.874, 15.196], [9.958, 1.756, 14.107], [7.68, 10.399, 17.961]]}, "notes_on_the_results": {"known_limit": "Where our DFT code holds a lanthanide's 4f shell in the core, it uses pslibrary's PAW files with an added f projector. That projector was set by agreement with VASP, so a repeat in VASP isn't wholly independent. "}, "run_times": ["melt and quench of 2 cells with the learned potential PET-MAD, 64 runs (164 atoms): 3,390 to 8,119 s each on 4 vCPUs (AMD EPYC).", "r²SCAN relaxation in our DFT code, 128 runs (164 atoms): 139 to 1,400 s each on 16 vCPUs (AMD EPYC, Intel Xeon).", "HSE06 single point in our DFT code, 4 runs (164 atoms): 642 to 1,086 s each on 16 vCPUs (AMD EPYC, Intel Xeon)."]}